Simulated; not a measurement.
{"formula": "CaIr2In9", "space_group": "P6/mmm", "property": "electric field gradients and quadrupole couplings", "method": {"name": "r²SCAN", "program": "our DFT code", "known_error": "In our tests on 74 crystals, 83 quadrupole couplings of various elements lay typically 10% from the measured ones, and within 25% four times in five, though small ones can be far off."}, "notes": ["The gradients are for atoms at rest. Vzz is the tensor's principal value of largest size. A coupling is the size of eQVzz/h, for the isotope's tabulated quadrupole moment Q (Stone, IAEA, INDC(NDS)-0833, 2021). A site's number counts its element's sites in the structure's order. The gradients are calculated with harder PAW data than usual, which can change the gradients at elements other than Ir by about a tenth.", "Spin–orbit coupling is left out, which can move the gradients at and beside Ir and In. In our tests it moved some heavy elements' by next to nothing, and Bi's in Bi₂Se₃ by over half.", "The gradient at Ir is less sure than the known error says. In our repeats of gradients over 0.3 × 10²¹ V/m² that passed our other checks, our DFT code's and VASP's sizes differed by over a quarter at 17 of 48 sites of Ni and 12 of 44 of Ir, against 4% of all others.", "At Ca, In1 and In2, a coarser mesh of k-points may change the gradient by up to a quarter, or by 0.04 × 10²¹ V/m² where it is small."], "caution": "Some of these results are doubtful; see the notes after them.", "values": {"sites": {"Ca": {"Vzz_1e21_V_per_m2": -0.32, "asymmetry": 0.0, "isotope": "43Ca", "quadrupole_coupling_size_MHz": 0.319, "highest_NQR_line_MHz": 0.068}, "In1": {"Vzz_1e21_V_per_m2": -34.5, "asymmetry": 0.3, "isotope": "115In", "quadrupole_coupling_size_MHz": 644, "highest_NQR_line_MHz": 107}, "In2": {"Vzz_1e21_V_per_m2": 3.27, "asymmetry": 0.28, "isotope": "115In", "quadrupole_coupling_size_MHz": 61.0, "highest_NQR_line_MHz": 10.1}}}, "structure": {"cell": {"a": 8.939, "c": 4.177}, "sites": [["Ca", "1a", 0, 0, 0], ["Ir", "2c", "1/3", "2/3", 0], ["In", "3f", 0.5, 0, 0], ["In", "6m", 0.2031, 0.4062, 0.5]], "relaxed_in": "r²SCAN", "starting_structure": "a guess, made by putting other elements into another crystal's structure, and relaxing or resizing it with learned potentials"}, "ground_state": {"method": "r²SCAN", "program": "our DFT code", "energy_above_hull_meV_per_atom": 46, "magnetic_order": "none"}, "notes_on_the_results": {"notes": ["At Ir, a coarser mesh of k-points changes the gradient by 15%.", "By Löwdin's projections, Ir's d orbitals hold 8.20 electrons, and dxy + dx²−y² − (dxz + dyz)/2 − dz² is −0.13, with z along the axis of Vzz. These counts move charge from anions to cations, so they compare only between sites with like neighbours, and to about 0.03 electron. A positive imbalance makes Vzz more positive, but uneven p orbitals, which aren't counted, often outweigh it."]}, "run_times": {"this_property": ["Our DFT code, r²SCAN single point with electric field gradients (12 atoms, 735 k-points, 800 eV cutoff): 27 s on 16 vCPUs (AMD EPYC).", "Our DFT code, r²SCAN single point with electric field gradients (12 atoms, 432 k-points, 800 eV cutoff): 1.7 min on 4 vCPUs (Intel Xeon).", "Our DFT code, r²SCAN single point (12 atoms, 432 k-points): 40 s on 4 vCPUs (Intel Xeon).", "Together these used 17 vCPU-minutes."]}}